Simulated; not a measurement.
{"formula": "C12H16NiO2S8", "space_group": "P-1", "property": "spin–orbit splittings at the band edges", "method": {"name": "r²SCAN with spin–orbit coupling", "program": "dft", "known_error": "In our tests on 11 semiconductors with no atom heavier than tellurium, r²SCAN's split-off energies were typically 5% under the measured ones (in Carrier and Wei, arXiv:cond-mat/0403409), while its gaps are usually too narrow, and its spin splittings have had only one test against measurement (Sakano et al., arXiv:1205.3005)."}, "notes": ["The bands, and so the gap, were made self-consistent with spin–orbit coupling, with no atom moved.", "The crystal has an inversion, which with time reversal keeps every level twofold, so no band's spins are split."], "caution": "The crystal's structure or ground state is in some doubt; see the notes after the results.", "values": {"r²SCAN_gap_without_the_coupling_eV": 0.67, "r²SCAN_gap_with_the_coupling_eV": 0.67, "valence_top_at": "Γ", "conduction_bottom_at": "Γ", "valence_spin_splitting_meV": 0, "valence_spin_splitting_coefficient_α_eV_Å": 0, "conduction_spin_splitting_meV": 0, "conduction_spin_splitting_coefficient_α_eV_Å": 0}, "structure": {"cell": {"a": 7.586, "b": 7.965, "c": 8.769, "alpha": 97.57, "beta": 113.76, "gamma": 99.7}, "sites": [["Ni", "1a", 0, 0, 0], ["H", "2i", 0.2033, 0.206, 0.5185], ["H", "2i", 0.2399, 0.9162, 0.5548], ["H", "2i", 0.253, 0.7587, 0.6816], ["H", "2i", 0.3419, 0.4013, 0.802], ["H", "2i", 0.3659, 0.3973, 0.5258], ["H", "2i", 0.4108, 0.083, 0.2844], ["H", "2i", 0.43, 0.2102, 0.8223], ["H", "2i", 0.4613, 0.3131, 0.3494], ["C", "2i", 0.0959, 0.735, 0.2249], ["C", "2i", 0.1752, 0.6942, 0.1105], ["C", "2i", 0.2799, 0.7931, 0.5749], ["C", "2i", 0.3603, 0.2791, 0.5769], ["C", "2i", 0.4339, 0.3259, 0.7684], ["C", "2i", 0.4949, 0.8038, 0.6102], ["O", "2i", 0.4784, 0.1772, 0.5378], ["S", "2i", 0.0202, 0.0984, 0.7931], ["S", "2i", 0.1079, 0.6228, 0.3868], ["S", "2i", 0.1456, 0.8079, 0.9543], ["S", "2i", 0.313, 0.5358, 0.1198]], "relaxed_in": "r²SCAN+rVV10", "starting_structure": "a measured one from the Crystallography Open Database"}, "ground_state": {"method": "r²SCAN+rVV10", "program": "dft", "energy_above_hull_meV_per_atom": 202, "magnetic_order": "none"}, "notes_on_the_results": {"notes": ["Without the coupling, neither edge is a threefold level that lies clear of the other bands, so no split-off energy is given.", "The remaining notes are on the crystal's structure and ground state.", "In our tests on crystals of molecules, so narrow a gap in r²SCAN+rVV10 was typically 40 to 50% narrower than HSE06's."]}, "run_times": {"this_property": ["r²SCAN single point, 2 runs (39 atoms): 5 s (3×3×3 k-mesh) and 14 s (100 k-points) on 16 vCPUs (AMD EPYC).", "r²SCAN single point with band energies, 2 runs (39 atoms, 48 k-points): 20 s (bands at 16 k-points) and 23 s (bands at 189 k-points) on 16 vCPUs (AMD EPYC).", "r²SCAN+SOC single point with band energies (39 atoms, 36 k-points, with a search for the band edges over many further k-points): 27 s on 16 vCPUs (AMD EPYC).", "Together these used 24 vCPU-minutes."]}}